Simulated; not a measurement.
{"material": "β-Al₀.₅Ga₁.₅O₃/β-Al₁.₂₅Ga₀.₇₅O₃ on β-Al₁.₂₅Ga₀.₇₅O₃(001)", "family": "junctions of β-Ga₂O₃'s alloys", "design": {"substrate": "beta-Al1.25Ga0.75O3", "face": "001", "first": "beta-Al0.5Ga1.5O3", "second": "beta-Al1.25Ga0.75O3"}, "junction": "β-Al₀.₅Ga₁.₅O₃/β-Al₁.₂₅Ga₀.₇₅O₃ on β-Al₁.₂₅Ga₀.₇₅O₃(001)", "structure": "β-gallia", "substrate": "β-Al₁.₂₅Ga₀.₇₅O₃", "face": "(001)", "method": {"program": "dft", "version": "0.2.0 for most permittivities and relaxations of superlattices", "settings": "PAW at 520 eV. Each layer is relaxed in r²SCAN as a strained bulk crystal. Its band edges are those of a dielectric-dependent hybrid, which is PBE0 with its share of exact exchange set once to the inverse of the layer's electronic permittivity in r²SCAN. r²SCAN adds the shifts from a finer k-mesh and from spin–orbit coupling. The potentials at the atoms of an r²SCAN superlattice line up the two layers, whose middles are held while the interfaces relax, and the barriers are the mean of its two interfaces'."}, "check_against_measurements": {"summary": "The barrier for electrons was compared with 10 measured junctions of β-(Al,Ga)₂O₃ on β-Ga₂O₃ (Bhuiyan et al., 2020, 2021 and 2023; Wakabayashi et al., 2018), each a valence offset from photoemission plus measured gaps, with up to 52% Al, which was rounded to eighths. Its mean error was 0.07 eV in a value and 0.12 eV in a change between two junctions, but nine of the ten come from one laboratory and are uncertain by 0.15 to 0.2 eV, and four are on (100), which isn't offered here since its calculated value depends by up to 0.2 eV on where the alloy's cell is cut. The barrier for holes, on which the type of alignment rests, failed its check, and the face's effect, alloys with In or more Al, other substrates and the gaps are unchecked.", "properties": {"barrier for electrons": {"bar": "met", "least_change_taken_as_resolved": "0.2 eV"}}, "failed": {"barrier for holes": "an error in a change of 0.133 eV, against a bar of 0.06 and 0.125 for predicting no change"}}, "warnings": "An alloy is one small ordered cell, the interfaces are undoped, and the atoms don't vibrate. Whether a layer could be grown, or would relax its strain, separate or take another structure, is untested.", "definitions": "The barrier for electrons is the second layer's conduction edge less the first's, and that for holes is the first's valence edge less the second's. Of the four methods, the last is the result, and the only one that the check against measurements speaks of. The substrate only sets the lattice in the plane. Strain is positive under tension, against a lattice that in an alloy is interpolated linearly between calculated ones.", "barriers_from_the_first_layer_into_the_second_eV": {"r²SCAN": {"electrons": 0.744, "holes": -0.051}, "HSE06": {"electrons": 0.712, "holes": -0.011}, "dielectric-dependent hybrid": {"electrons": 0.817, "holes": 0.182}, "that hybrid with spin–orbit coupling": {"electrons": 0.817, "holes": 0.182}}, "calculated_alignment": "straddling (type I)", "layers": [{"material": "β-Al₀.₅Ga₁.₅O₃", "is_an_ordered_model_of_an_alloy": true, "strains_along_the_cell_vectors_in_the_plane_percent": [-1.38, -1.63], "principal_strains_in_the_plane_percent": [-1.63, -1.38], "strain_along_the_growth_percent": 0.89, "mean_bonds_A": {"Al–O": 1.926, "Ga–O": 1.976, "Ga–O in tetrahedra": 1.836}, "electronic_permittivity_r2scan": 3.54, "share_of_exact_exchange": 0.282, "orbitals_of_the_edges_r2scan": {"valence": {"O 2p": 0.984, "Ga 4p": 0.005, "Ga 3d": 0.006}, "conduction": {"O 2s": 0.31, "O 2p": 0.048, "Al 3s": 0.071, "Ga 4s": 0.553, "Ga 4p": 0.018}}, "gap_eV": {"r²SCAN": 3.509, "HSE06": 4.642, "dielectric-dependent hybrid": 5.702, "that hybrid with spin–orbit coupling": 5.703}, "structure_before_relaxing_A": {"symbols": ["O", "O", "O", "O", "O", "O", "O", "O", "O", "O", "O", "O", "Al", "Ga", "Al", "Ga", "Ga", "Ga", "Ga", "Ga"], "cell": [[11.975, 0.0, 0.0], [0.0, 2.958, 0.0], [-1.393627, 0.0, 5.644058]], "positions": [[1.822576, 0.0, 0.620846], [7.810076, 1.479, 0.620846], [5.581438, 0.0, 1.450523], [11.568938, 1.479, 1.450523], [9.29431, 0.0, 2.466453], [3.30681, 1.479, 2.466453], [1.287063, 0.0, 3.177605], [7.274563, 1.479, 3.177605], [4.999935, 0.0, 4.193535], [-0.987565, 1.479, 4.193535], [8.758797, 0.0, 5.023212], [2.771297, 1.479, 5.023212], [7.465901, 0.0, 1.772234], [1.478401, 1.479, 1.772234], [3.115472, 0.0, 3.871824], [9.102972, 1.479, 3.871824], [10.611556, 0.0, 1.157032], [4.624056, 1.479, 1.157032], [-0.030184, 0.0, 4.487026], [5.957316, 1.479, 4.487026]]}, "structure_after_relaxing_A": {"symbols": ["O", "O", "O", "O", "O", "O", "O", "O", "O", "O", "O", "O", "Al", "Ga", "Al", "Ga", "Ga", "Ga", "Ga", "Ga"], "cell": [[11.975, 0.0, 0.0], [0.0, 2.958, 0.0], [-1.39068, 0.0, 5.642906]], "positions": [[1.893735, -0.0, 0.633996], [7.789827, 1.479, 0.664107], [5.620267, 0.0, 1.433682], [11.576817, 1.479, 1.439017], [9.240644, 0.0, 2.439275], [3.349538, 1.479, 2.52068], [1.343677, -0.0, 3.203631], [7.234782, 1.479, 3.122227], [4.964054, -0.0, 4.209224], [-0.992496, 1.479, 4.203889], [8.690586, 0.0, 5.00891], [2.794494, 1.479, 4.978799], [7.42365, 0.0, 1.781502], [1.487961, 1.479, 1.806727], [3.16067, -0.0, 3.861404], [9.096359, 1.479, 3.836179], [10.553419, 0.0, 1.130171], [4.596659, 1.479, 1.12481], [0.030902, -0.0, 4.512736], [5.987662, 1.479, 4.518097]]}}, {"material": "β-Al₁.₂₅Ga₀.₇₅O₃", "is_an_ordered_model_of_an_alloy": true, "strains_along_the_cell_vectors_in_the_plane_percent": [0.0, 0.0], "principal_strains_in_the_plane_percent": [0.0, 0.0], "strain_along_the_growth_percent": -0.11, "mean_bonds_A": {"Al–O": 1.93, "Al–O in tetrahedra": 1.783, "Ga–O in tetrahedra": 1.836}, "electronic_permittivity_r2scan": 3.25, "share_of_exact_exchange": 0.308, "orbitals_of_the_edges_r2scan": {"valence": {"O 2p": 0.981, "Al 3p": 0.006, "Ga 4p": 0.006}, "conduction": {"O 2s": 0.308, "O 2p": 0.065, "Al 3s": 0.233, "Al 3p": 0.005, "Ga 4s": 0.38, "Ga 4p": 0.009}}, "gap_eV": {"r²SCAN": 4.203, "HSE06": 5.343, "dielectric-dependent hybrid": 6.701, "that hybrid with spin–orbit coupling": 6.701}, "structure_before_relaxing_A": {"symbols": ["O", "O", "O", "O", "O", "O", "O", "O", "O", "O", "O", "O", "Al", "Al", "Al", "Al", "Al", "Ga", "Ga", "Ga"], "cell": [[11.975, 0.0, 0.0], [0.0, 2.958, 0.0], [-1.372585, 0.0, 5.521966]], "positions": [[1.824891, 0.0, 0.607416], [7.812391, 1.479, 0.607416], [5.586846, 0.0, 1.419145], [11.574346, 1.479, 1.419145], [9.303506, 0.0, 2.413099], [3.316006, 1.479, 2.413099], [1.29891, 0.0, 3.108867], [7.28641, 1.479, 3.108867], [5.01557, 0.0, 4.102821], [-0.97193, 1.479, 4.102821], [8.777525, 0.0, 4.91455], [2.790025, 1.479, 4.91455], [7.472508, 0.0, 1.733897], [1.485008, 1.479, 1.733897], [3.129907, 0.0, 3.788069], [9.117407, 1.479, 3.788069], [10.61587, 0.0, 1.132003], [4.62837, 1.479, 1.132003], [-0.013455, 0.0, 4.389963], [5.974045, 1.479, 4.389963]]}, "structure_after_relaxing_A": {"symbols": ["O", "O", "O", "O", "O", "O", "O", "O", "O", "O", "O", "O", "Al", "Al", "Al", "Al", "Al", "Ga", "Ga", "Ga"], "cell": [[11.975, 0.0, 0.0], [0.0, 2.958, 0.0], [-1.40248, 0.0, 5.516134]], "positions": [[1.77551, 0.0, 0.654112], [7.805622, 1.479, 0.640788], [5.653427, 0.0, 1.434917], [11.550552, 1.479, 1.408937], [9.306945, -0.0, 2.388745], [3.261224, 1.479, 2.412826], [1.291428, -0.0, 3.087577], [7.324109, 1.479, 3.107372], [4.928849, -0.0, 4.078783], [-1.04264, 1.479, 4.078169], [8.811612, 0.0, 4.920395], [2.761918, 1.479, 4.868961], [7.490085, 0.0, 1.754527], [1.427447, 1.479, 1.753125], [3.104338, -0.0, 3.74991], [9.116916, 1.479, 3.78177], [10.609317, -0.0, 1.13047], [4.616356, 1.479, 1.125934], [-0.029895, 0.0, 4.397177], [5.962082, 1.479, 4.386839]]}}], "superlattice": {"thicknesses_A": {"β-Al₀.₅Ga₁.₅O₃": 14.1, "β-Al₁.₂₅Ga₀.₇₅O₃": 13.8}, "atoms_held": [1, 4, 7, 10, 13, 16, 19, 21, 23, 25, 26, 28, 31, 34, 37, 39, 41, 44, 46, 48, 51, 53, 54, 56, 58, 60, 63, 66, 69, 72, 75, 78, 80, 82, 85, 88, 91, 93, 95, 98], "structure_before_relaxing_A": {"symbols": ["O", "O", "O", "O", "O", "O", "O", "O", "O", "O", "O", "O", "O", "O", "O", "O", "O", "O", "O", "O", "O", "O", "O", "O", "O", "O", "O", "O", "O", "O", "Al", "Al", "Al", "Ga", "Ga", "Ga", "Al", "Al", "Ga", "Ga", "Ga", "Ga", "Ga", "Ga", "Ga", "Ga", "Ga", "Ga", "Ga", "Ga", "O", "O", "O", "O", "O", "O", "O", "O", "O", "O", "O", "O", "O", "O", "O", "O", "O", "O", "O", "O", "O", "O", "O", "O", "O", "O", "O", "O", "O", "O", "Al", "Al", "Al", "Al", "Al", "Al", "Al", "Al", "Al", "Al", "Al", "Al", "Ga", "Ga", "Ga", "Ga", "Ga", "Ga", "Ga", "Ga"], "cell": [[11.975, 0.0, 0.0], [0.0, 2.958, 0.0], [4.9921, 0.0, 27.8976]], "positions": [[1.893735, 0.0, 0.633996], [12.478055, 0.0, 6.276902], [11.087375, 0.0, 11.919808], [7.789827, 1.479, 0.664107], [6.399147, 1.479, 6.307013], [5.008467, 1.479, 11.949919], [5.620267, 0.0, 1.433682], [4.229587, 0.0, 7.076588], [2.838907, 0.0, 12.719494], [11.576817, 1.479, 1.439017], [10.186137, 1.479, 7.081923], [8.795457, 1.479, 12.724829], [9.240644, 0.0, 2.439275], [7.849964, 0.0, 8.082181], [6.459284, 0.0, 13.725087], [3.349538, 1.479, 2.52068], [1.958858, 1.479, 8.163586], [12.543178, 1.479, 13.806492], [1.343677, 0.0, 3.203631], [11.927997, 0.0, 8.846537], [7.234782, 1.479, 3.122227], [5.844102, 1.479, 8.765133], [4.964054, 0.0, 4.209224], [3.573374, 0.0, 9.85213], [10.982504, 1.479, 4.203889], [9.591824, 1.479, 9.846795], [8.690586, 0.0, 5.00891], [7.299906, 0.0, 10.651816], [2.794494, 1.479, 4.978799], [13.378814, 1.479, 10.621705], [7.42365, 0.0, 1.781502], [6.03297, 0.0, 7.424408], [4.64229, 0.0, 13.067314], [1.487961, 1.479, 1.806727], [12.072281, 1.479, 7.449633], [10.681601, 1.479, 13.092539], [3.16067, 0.0, 3.861404], [1.76999, 0.0, 9.50431], [9.096359, 1.479, 3.836179], [7.705679, 1.479, 9.479085], [10.553419, 0.0, 1.130171], [9.162739, 0.0, 6.773077], [7.772059, 0.0, 12.415983], [4.596659, 1.479, 1.12481], [3.205979, 1.479, 6.767716], [13.790299, 1.479, 12.410622], [12.005902, 0.0, 4.512736], [10.615222, 0.0, 10.155642], [5.987662, 1.479, 4.518097], [4.596982, 1.479, 10.161003], [9.57257, 0.0, 17.519444], [8.17009, 0.0, 23.035578], [3.627682, 1.479, 17.50612], [14.200202, 1.479, 23.022254], [13.450487, 0.0, 18.300249], [12.048007, 0.0, 23.816383], [7.372612, 1.479, 18.274269], [5.970132, 1.479, 23.790403], [5.129005, 0.0, 19.254077], [15.701525, 0.0, 24.770211], [11.058284, 1.479, 19.278158], [9.655804, 1.479, 24.794292], [10.490968, 0.0, 14.436775], [9.088488, 0.0, 19.952909], [7.686008, 0.0, 25.469043], [4.548649, 1.479, 14.45657], [15.121169, 1.479, 19.972704], [13.718689, 1.479, 25.488838], [14.128389, 0.0, 15.427981], [12.725909, 0.0, 20.944115], [11.323429, 0.0, 26.460249], [8.1569, 1.479, 15.427367], [6.75442, 1.479, 20.943501], [5.35194, 1.479, 26.459635], [6.036152, 0.0, 16.269593], [4.633672, 0.0, 21.785727], [15.206192, 0.0, 27.301861], [11.961458, 1.479, 16.218159], [10.558978, 1.479, 21.734293], [9.156498, 1.479, 27.250427], [15.287145, 0.0, 18.619859], [13.884665, 0.0, 24.135993], [9.224507, 1.479, 18.618457], [7.822027, 1.479, 24.134591], [12.303878, 0.0, 15.099108], [10.901398, 0.0, 20.615242], [9.498918, 0.0, 26.131376], [6.341456, 1.479, 15.130968], [4.938976, 1.479, 20.647102], [15.511496, 1.479, 26.163236], [6.431377, 0.0, 17.995802], [5.028897, 0.0, 23.511936], [12.413416, 1.479, 17.991266], [11.010936, 1.479, 23.5074], [9.169645, 0.0, 15.746375], [7.767165, 0.0, 21.262509], [6.364685, 0.0, 26.778643], [3.186622, 1.479, 15.736037], [13.759142, 1.479, 21.252171], [12.356662, 1.479, 26.768305]]}, "structure_after_relaxing_A": {"symbols": ["O", "O", "O", "O", "O", "O", "O", "O", "O", "O", "O", "O", "O", "O", "O", "O", "O", "O", "O", "O", "O", "O", "O", "O", "O", "O", "O", "O", "O", "O", "Al", "Al", "Al", "Ga", "Ga", "Ga", "Al", "Al", "Ga", "Ga", "Ga", "Ga", "Ga", "Ga", "Ga", "Ga", "Ga", "Ga", "Ga", "Ga", "O", "O", "O", "O", "O", "O", "O", "O", "O", "O", "O", "O", "O", "O", "O", "O", "O", "O", "O", "O", "O", "O", "O", "O", "O", "O", "O", "O", "O", "O", "Al", "Al", "Al", "Al", "Al", "Al", "Al", "Al", "Al", "Al", "Al", "Al", "Ga", "Ga", "Ga", "Ga", "Ga", "Ga", "Ga", "Ga"], "cell": [[11.975, 0.0, 0.0], [0.0, 2.958, 0.0], [4.9921, 0.0, 27.8976]], "positions": [[1.884673, 0.0, 0.642704], [12.478055, 0.0, 6.276902], [11.085553, 0.0, 11.904519], [7.800761, 1.479, 0.671697], [6.399147, 1.479, 6.307013], [5.027261, 1.479, 11.95703], [5.628669, 0.0, 1.436734], [4.229587, 0.0, 7.076588], [2.866074, 0.0, 12.733703], [11.569925, 1.479, 1.458844], [10.186137, 1.479, 7.081923], [8.783003, 1.479, 12.689786], [9.244572, 0.0, 2.436657], [7.849964, 0.0, 8.082181], [6.463116, 0.0, 13.770948], [3.347551, 1.479, 2.526591], [1.958858, 1.479, 8.163586], [12.532497, 1.479, 13.773985], [1.345215, 0.0, 3.208951], [11.927997, 0.0, 8.846537], [7.237438, 1.479, 3.124821], [5.844102, 1.479, 8.765133], [4.964859, 0.0, 4.206066], [3.573374, 0.0, 9.85213], [10.98284, 1.479, 4.21047], [9.591824, 1.479, 9.846795], [8.690586, 0.0, 5.00891], [7.289053, 0.0, 10.650687], [2.794494, 1.479, 4.978799], [13.389763, 1.479, 10.624352], [7.430715, 0.0, 1.793446], [6.03297, 0.0, 7.424408], [4.677921, 0.0, 13.080057], [1.480288, 1.479, 1.814806], [12.072281, 1.479, 7.449633], [10.663657, 1.479, 13.06341], [3.159337, 0.0, 3.865895], [1.76999, 0.0, 9.50431], [9.102357, 1.479, 3.837175], [7.705679, 1.479, 9.479085], [10.554023, 0.0, 1.115548], [9.162739, 0.0, 6.773077], [7.745534, 0.0, 12.42533], [4.600058, 1.479, 1.145273], [3.205979, 1.479, 6.767716], [13.810648, 1.479, 12.408811], [12.005902, 0.0, 4.512736], [10.609951, 0.0, 10.147601], [5.987662, 1.479, 4.518097], [4.601274, 1.479, 10.165073], [9.560111, 0.0, 17.510973], [8.17009, 0.0, 23.035578], [3.631726, 1.479, 17.511659], [14.200202, 1.479, 23.022254], [13.450487, 0.0, 18.300249], [12.042926, 0.0, 23.808668], [7.372612, 1.479, 18.274269], [5.966836, 1.479, 23.803827], [5.129005, 0.0, 19.254077], [15.702039, 0.0, 24.761489], [11.058284, 1.479, 19.278158], [9.659109, 1.479, 24.800101], [10.513841, 0.0, 14.462055], [9.088488, 0.0, 19.952909], [7.685985, 0.0, 25.473581], [4.518229, 1.479, 14.440927], [15.121169, 1.479, 19.972704], [13.706569, 1.479, 25.46958], [14.140988, 0.0, 15.440818], [12.725909, 0.0, 20.944115], [11.33933, 0.0, 26.467328], [8.141314, 1.479, 15.394318], [6.75442, 1.479, 20.943501], [5.340335, 1.479, 26.498735], [6.018736, 0.0, 16.276834], [4.633672, 0.0, 21.785727], [15.150591, 0.0, 27.231197], [11.977246, 1.479, 16.218934], [10.558978, 1.479, 21.734293], [9.16783, 1.479, 27.258171], [15.287145, 0.0, 18.619859], [13.868477, 0.0, 24.130521], [9.224507, 1.479, 18.618457], [7.827293, 1.479, 24.140068], [12.330263, 0.0, 15.103742], [10.901398, 0.0, 20.615242], [9.510642, 0.0, 26.145552], [6.310314, 1.479, 15.134058], [4.938976, 1.479, 20.647102], [15.505791, 1.479, 26.120547], [6.429936, 0.0, 17.998492], [5.028897, 0.0, 23.511936], [12.415586, 1.479, 17.990096], [11.010936, 1.479, 23.5074], [9.155523, 0.0, 15.732972], [7.767165, 0.0, 21.262509], [6.371416, 0.0, 26.788137], [3.186799, 1.479, 15.74159], [13.759142, 1.479, 21.252171], [12.371197, 1.479, 26.789742]]}}, "run_times": ["r²SCAN relaxation of a strained layer in the DFT code, 2 runs (20 atoms): 17 to 23 s each on 16 vCPUs (AMD EPYC).", "r²SCAN bands and permittivity of a strained layer in the DFT code, 2 runs (20 atoms): 89 to 111 s each on 16 vCPUs (AMD EPYC, Intel Xeon).", "r²SCAN, HSE06, dielectric-dependent hybrid and spin–orbit levels of a strained layer in the DFT code, 2 runs (20 atoms): 55 to 95 s each on 16 vCPUs (AMD EPYC, Intel Xeon).", "r²SCAN relaxation of the superlattice (100 atoms): 139 s on 16 vCPUs (Intel Xeon)."]}